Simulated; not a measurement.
{"formula": "MgAg4Zn2Ga2", "space_group": "C2/m", "property": "relaxed structure and formation energy", "method": {"name": "r²SCAN", "program": "dft", "known_error": "On alloys and other crystals with few anions or none in our tests, it missed measured formation enthalpies by 0.05 eV per atom and volumes by 1.5% on average. Its competing phases and elements may have used any of our builds. Put on one zero, their energies agreed within 0.13 meV per atom in nine of ten, but about one magnetic run in fifty ended in another state."}, "notes": ["DFT took every step of the relaxation. No distortion of lower symmetry was looked for, except any that an order of spins or orbitals brings, so the crystal may be unstable against one.", "The hull is built from a list of measured and predicted phases of these elements, in the same method. Most of those were relaxed by a learned potential and then loosely by DFT, which in a few left the potential's cell as it was.", "In our tests the cohesive energies of 22 transition metals missed by 0.4 eV per atom on average, and a compound carries its elements' errors in proportion.", "The states at the Fermi level are averaged over about 0.1 eV.", "A label such as Ag1 counts that element's sites, in the structure's order.", "The formation energy is relative to hcp Mg, fcc Ag, hcp Zn and α-Ga.", "Our list of phases has no other structure of this formula, so none was compared."], "caution": "Some of these results are doubtful; see the notes after them.", "values": {"formation_energy_eV_per_atom": -0.03, "energy_above_hull_meV_per_atom": 52, "cohesive_energy_eV_per_atom": 2.45, "band_gap_eV": 0.0, "states_at_fermi_level_per_eV_per_atom": 0.26, "unenhanced_sommerfeld_coefficient_mJ_per_K2_per_mol_of_atoms": 0.62, "density_g_per_cm3": 8.11, "volume_Å3_per_atom": 16.52, "magnetic_order": "none", "dimensions_of_bonding": 3, "is_polar": false, "nearest_neighbours_Å": {"Zn–Zn": 2.67, "Ga–Ga": 2.68, "Ag–Zn": 2.77, "Mg–Ag": 2.83}, "neighbours": {"Mg": "6 Ag (4 at 2.83 and 2 at 2.88 Å), 4 Ga at 2.90 Å and 2 Zn at 2.99 Å [cuboctahedron]", "Ag1": "3 Zn (1 at 2.77 and 2 at 2.79 Å), 3 Ga (1 at 2.77 and 2 at 2.87 Å), 1 Mg at 2.88 Å and 5 Ag (2 at 2.90, 2 at 2.93 and 1 at 2.97 Å) [cuboctahedron]", "Ag2": "4 Zn (2 at 2.79 and 2 at 2.85 Å), 2 Ga at 2.81 and 2.93 Å, 2 Mg at 2.83 Å and 4 Ag (1 at 2.87, 2 at 2.93 and 1 at 2.97 Å) [cuboctahedron]", "Zn": "1 Zn at 2.67 Å, 7 Ag (1 at 2.77, 4 at 2.79 and 2 at 2.85 Å), 3 Ga (1 at 2.87 and 2 at 3.02 Å) and 1 Mg at 2.99 Å [cuboctahedron]", "Ga": "2 Ga at 2.68 Å, 5 Ag at 2.77 to 2.93 Å, 3 Zn (1 at 2.87 and 2 at 3.02 Å) and 2 Mg at 2.90 Å [cuboctahedron]"}, "lowest_mixture_of_other_formulas": [{"formula": "Ag6Zn7", "space_group": "R-3m", "share_of_atoms": 0.333, "formation_energy_eV_per_atom": -0.052, "structure_is_from": "Alexandria"}, {"formula": "Ag4ZnGa", "space_group": "Pnma", "share_of_atoms": 0.259, "formation_energy_eV_per_atom": -0.036, "structure_is_from": "Alexandria"}, {"formula": "Mg2Ga5", "space_group": "I4/mmm", "share_of_atoms": 0.251, "formation_energy_eV_per_atom": -0.137, "structure_is_from": "the Materials Project"}, {"formula": "MgAg3", "space_group": "Cmcm", "share_of_atoms": 0.158, "formation_energy_eV_per_atom": -0.13, "structure_is_by_analogy": true}], "energy_above_that_mixture_meV_per_atom": 52}, "structure": {"cell": {"a": 11.875, "b": 4.041, "c": 6.506, "beta": 107.79}, "sites": [["Mg", "2a", 0, 0, 0], ["Ag", "4i", 0.2256, 0, 0.3323], ["Ag", "4i", 0.4553, 0, 0.6817], ["Zn", "4i", 0.1087, 0, 0.6417], ["Ga", "4i", 0.3237, 0, -0.0039]], "relaxed_in": "r²SCAN", "before_relaxation": {"source": "a calculated one from the Alexandria database", "space_group": "C2/m", "cell": {"a": 13.683, "b": 3.346, "c": 7.429, "beta": 113.34}, "sites": [["Mg", "2a", 0, 0, 0], ["Ag", "4i", 0.2048, 0, 0.3256], ["Ag", "4i", 0.4707, 0, 0.6708], ["Zn", "4i", 0.1275, 0, 0.6459], ["Ga", "4i", 0.3285, 0, 0.0091]]}}, "notes_on_the_results": {"notes": ["The crystal's relaxation moved far from the starting structure.", "Started from a learned potential's guess instead, DFT relaxes the crystal into another form, which isn't clearly lower.", "No lower state came from starting with parallel or opposed spins."]}, "run_times": {"relaxation_and_ground_state": ["The learned potential PET-MAD, first guess at the structure, which DFT may not use (9 atoms): 13 s on 4 vCPUs (Intel Xeon).", "r²SCAN single point, 8 runs (9 atoms): from 12 s (225 k-points, light settings) to 21 s (64 k-points, spin-polarised) on 4 vCPUs (AMD EPYC), summing to 2.0 min.", "r²SCAN single point, 12 runs: from 8 s (9 atoms, 225 k-points, spin-polarised, light settings) to 30 s (18 atoms, 144 k-points, spin-polarised, light settings) on 16 vCPUs (AMD EPYC), summing to 2.5 min.", "r²SCAN relaxation, 6 runs (9 atoms): from 6 s (108 k-points, 2 steps) to 26 s (300 k-points, 11 steps) on 16 vCPUs (AMD EPYC), summing to 99 s.", "r²SCAN single point with band energies (9 atoms, 288 k-points, bands at 424 k-points): 21 s on 16 vCPUs (AMD EPYC).", "Together these used 81 vCPU-minutes."]}}